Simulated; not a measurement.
{"formula": "SrPd2Sn4", "space_group": "Pnma", "property": "orbital make-up of the electronic states", "method": {"name": "r²SCAN, with Löwdin's projections of the states", "program": "our DFT code", "known_error": "In our tests on 61 crystals, our DFT code and VASP agreed within 0.05 eV on a centre and 1 point on a share nine times in ten, but another choice of orbitals often changes a share by 10 to 60% of itself, and typically moves a centre by 0.1 eV, or by 0.3 for an early metal's d and 0.7 for a metal's p."}, "notes": ["Our DFT code projects the states on free atoms' orbitals, made orthogonal by Löwdin's method, and our own script averages over energy, so counts and shares are approximate.", "A shell's centre is the mean energy of the middle 80% of its filled states, over all its element's atoms, and its marks are the means around their 10% and 90% points. Its count includes its share of the bonds, so a formally empty shell has one too.", "Energies are from the Fermi level, and states are counted down to −12 eV, or −17 for Sn 5s and Sn 5p. A shell may have gaps between its marks, so its centre is a mean and needn't be a level. Weight in a distant band can pull a mark far out, and the centre too.", "Densities of states are of both spins, and are converged to about 5%, except beside narrow peaks and in dips. Those at the Fermi level are averaged over about 0.1 eV, so beside a steep edge they take in its tail.", "The rest of the states lies in shells that aren't named, such as most elements' outer s, or in no orbital, as between the atoms. Most metals' empty p shells aren't projected on, so their neighbours' counts and shares take in part of that weight.", "The empty d shell of Sr is projected on for the shares, and not for the counts.", "The d shell of Sr is wide enough to take in part of the neighbours' states, so its weight at the Fermi level can be too high.", "These states are calculated without spin–orbit coupling, which would split Sn 5p."], "structure": {"cell": {"a": 18.909, "b": 4.618, "c": 7.442}, "sites": [["Sr", "4c", 0.1431, 0.25, 0.0192], ["Pd", "4c", 0.2122, 0.25, 0.5372], ["Pd", "4c", 0.4663, 0.25, 0.746], ["Sn", "4c", 0.065, 0.25, 0.4789], ["Sn", "4c", 0.3053, 0.25, 0.2353], ["Sn", "4c", 0.3186, 0.25, 0.8265], ["Sn", "4c", 0.4678, 0.25, 0.3658]], "relaxed_in": "r²SCAN", "starting_structure": "a calculated one from the Alexandria database"}, "values": {"filled_shells": {"Pd 4d": {"electrons_per_atom": 9.3, "centre_eV": -3.54, "lower_mark_eV": -4.9, "upper_mark_eV": -2.2}, "Sn 5s": {"electrons_per_atom": 1.6, "centre_eV": -7.27, "lower_mark_eV": -9.7, "upper_mark_eV": -1.8}, "Sn 5p": {"electrons_per_atom": 2.7, "centre_eV": -3.14, "lower_mark_eV": -7.0, "upper_mark_eV": -0.8}}, "states_at_the_fermi_level_per_eV_per_atom": 0.41, "mean_states_per_eV_per_atom_in_ranges_from_the_fermi_level": {"−1.5 to 0 eV": 0.39, "−0.3 to 0 eV": 0.37, "0 to 0.3 eV": 0.33, "0 to 1.5 eV": 0.37}, "shares_at_the_fermi_level_percent": {"Sn 5p": 50, "Sn 5s": 18, "Pd 4d": 17, "Sr 4d": 9, "the rest": 6}, "states_at_the_fermi_level_per_eV_per_atom_of_its_element": {"Sr 4d": 0.26, "Pd 4d": 0.24, "Sn 5s": 0.13, "Sn 5p": 0.36}}, "ground_state": {"method": "r²SCAN", "program": "our DFT code", "energy_above_hull_meV_per_atom": 25, "magnetic_order": "none"}, "notes_on_the_results": {"notes": ["Within 1.5 eV of the Fermi level the density of states, per eV and atom and averaged over about 0.1 eV, is highest (0.58) at the lower end of that range. Within 1.5 eV of the Fermi level it is lowest (0.27) at −0.35 eV."]}, "run_times": {"this_property": ["Our DFT code, r²SCAN single point with density of states, 2 runs (28 atoms, 120 k-points, 504-point k-mesh for the density of states): 4.3 to 6.0 min each on 16 vCPUs (Intel Xeon).", "Of these, the runs added for the analysis of the shells (methods run: r²SCAN) used 68 vCPU-minutes.", "Of these, the runs added for the analysis of the Fermi level (methods run: r²SCAN) used 97 vCPU-minutes.", "A calculation may also rest on runs that weren't added for it."]}}